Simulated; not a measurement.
{"material": "amorphous Si₇₆Ga₂₄ oxide", "nominal_atomic_percent": {"Ga": 8.33, "O": 65.28, "Si": 26.39}, "how_its_cells_were_made": "The learned potential PET-MAD-S 1.6 cooled 6 melts of about 98 atoms (starting temperature 4100 to 4500 K) at 90 to 98 K/ps, with its pressure corrected to DFT's, to 45% of their starting temperature, and then to 300 K in a few ps. VASP, in r²SCAN+rVV10 without spin, then relaxed each glass's atoms and volume at 0 K. Springs kept the hot anions from pairing. So fast a quench leaves more disorder than a real glass has, and the composition may really crystallise or unmix.", "cell": "Number 4 of 6. One cell's values scatter about the glass's.", "atoms_in_the_cell": {"Ga": 8, "O": 64, "Si": 26}, "structure": {"method": "A learned potential's quench, last relaxed in r²SCAN+rVV10 by our DFT code.", "cubic_cell_side_angstrom": 11.38, "positions_angstrom": {"Ga": [[2.65, 9.85, 9.74], [7.18, 5.94, 4.75], [9.95, 4.47, 1.95], [4.43, 6.73, 3.14], [9.85, 1.03, 1.02], [1.71, 0.59, 0.05], [10.93, 3.41, 10.55], [5.98, 8.35, 0.56]], "O": [[6.23, 1.57, 3.48], [2.57, 9.44, 1.49], [8.75, 1.69, 4.2], [5.16, 4.73, 8.2], [0.84, 4.47, 5.6], [8.8, 6.66, 5.02], [10.4, 11.13, 4.93], [3.06, 8.33, 10.56], [10.31, 9.6, 8.9], [5.88, 3.07, 1.37], [3.66, 8.01, 4.16], [9.62, 2.46, 9.17], [11.25, 0.59, 8.48], [0.34, 3.05, 7.79], [6.72, 4.8, 6.05], [11.36, 2.15, 4.73], [9.33, 8.84, 6.49], [9.78, 8.89, 3.84], [3.96, 2.72, 3.25], [7.17, 8.56, 1.91], [0.97, 10.57, 10.35], [4.5, 2.2, 8.21], [10.76, 5.86, 1.18], [7.16, 1.79, 8.5], [3.31, 11.37, 10.75], [0.68, 5.63, 7.98], [9.86, 7.09, 8.35], [9.67, 1.68, 6.64], [0.28, 6.98, 10.26], [7.73, 3.05, 10.8], [1.3, 2.28, 10.68], [10.41, 2.83, 0.83], [3.03, 10.64, 3.84], [3.38, 3.85, 9.9], [3.06, 10.12, 8.05], [1.15, 4.7, 11.1], [5.25, 8.67, 8.22], [7.76, 4.3, 8.45], [5.37, 9.83, 3.37], [8.17, 4.33, 1.73], [4.53, 9.85, 5.89], [10.16, 11.26, 2.33], [3.34, 5.32, 2.95], [10.03, 0.22, 10.8], [6.34, 7.49, 10.4], [5.47, 10.03, 0.06], [6.84, 6.68, 7.9], [3.01, 3.41, 1.07], [6.12, 6.22, 3.41], [5.51, 11.21, 7.92], [5.59, 1.05, 10.35], [1.44, 3.56, 3.15], [10.24, 4.85, 9.75], [1.83, 6.94, 1.04], [1.61, 0.46, 1.82], [10.37, 4.32, 3.68], [7.74, 10.83, 3.14], [8.08, 1.62, 1.62], [7.35, 8.77, 4.65], [2.73, 4.03, 7.37], [4.66, 0.8, 1.46], [0.69, 9.8, 3.28], [7.86, 8.88, 8.7], [4.41, 7.53, 1.34]], "Si": [[4.57, 9.95, 7.49], [10.59, 1.93, 7.92], [10.88, 10.89, 9.64], [8.01, 2.94, 9.22], [7.44, 3.13, 1.01], [4.84, 0.08, 0.02], [6.62, 5.12, 7.61], [0.31, 3.67, 4.28], [2.96, 8.06, 0.75], [5.13, 2.04, 2.39], [5.66, 1.19, 8.73], [2.32, 3.57, 11.04], [10.57, 10.28, 3.55], [9.32, 8.6, 8.09], [6.53, 7.94, 8.88], [10.93, 6.14, 9.06], [7.7, 1.03, 3.19], [8.87, 8.27, 5.03], [6.91, 9.42, 3.22], [1.15, 4.33, 7.16], [4.12, 9.53, 4.36], [1.99, 10.46, 2.62], [2.95, 3.83, 2.66], [0.62, 6.21, 0.27], [10.05, 1.31, 5.1], [3.95, 3.7, 8.38]]}}, "density": {"method": "The volume that VASP's r²SCAN+rVV10 gave after the learned potential's quench.", "known_error": "It was 4% from the measured density (root mean square) in 45 oxide glasses and dense films.", "g_per_cm3": 2.6}, "thermal_conductivity": {"method": "Calculated by the harmonic theory of Allen and Feldman, in r²SCAN+rVV10 without spin, by our plane-wave PAW DFT code. That relaxed the cell's atoms again at its volume, to 0.003 eV/Å, and found its force constants by perturbation theory, at 500 eV and Γ. They were interpolated to 4×4×4 wavevectors, with the long-ranged forces of the Born charges. A mode's diffusivity sums its couplings to the others by the heat flux, and we gave that sum's delta function a Gaussian's standard deviation of 1.5 meV, which is four spacings of the lower half of the modes. The modes have Bose–Einstein statistics, and the structure is frozen at every temperature. Anharmonicity, the long free paths of sound waves, any electrons' heat and a film's interfaces are left out.", "known_error": "It usually reads low, and it failed its check on films. For about 55 bulk oxide glasses at room temperature, it gave a median 0.8 of the measured value, and 0.65 to 1.1 for eight in ten. About a quarter of those were measured as diffusivities, which we multiplied by our own heat capacities. For 19 oxide and nitride films the median was 0.8 too, but that range was 0.5 to 1.6, and it predicted the changes between one laboratory's films no better than assuming none. In–Zn and In–Ga–Zn oxides read 0.45 to 0.75, and no oxide of Hf or Zr could be checked. Other temperatures are nearly unchecked, and the cold values can be much lower still, as Si₃N₄'s was at 100 K.", "at_300_k_w_per_m_k": 0.776, "along_x_y_and_z_at_300_k_w_per_m_k": [0.773, 0.699, 0.857], "by_temperature_w_per_m_k": {"100 K": 0.42, "150 K": 0.561, "200 K": 0.657, "250 K": 0.725, "300 K": 0.776, "400 K": 0.848, "500 K": 0.894, "600 K": 0.925}}, "dielectric_response": {"method": "Perturbation theory in r²SCAN+rVV10 by our DFT code, on a shifted 2×2×2 mesh, with the ions' part from the harmonic modes at Γ. One soft mode can dominate that part in a cell.", "known_error": "These weren't themselves checked against measurements. In 356 oxide cells both constants were a median 2% above those of a method in VASP, whose static constant erred by about 25% against measured oxides. That one was 1.6 to 1.8 times too high for five of nine films with much La or Zr, and only 0.4 to 0.6 of the four highest measured constants, those of Nb₂O₅, SrTa₂O₆, LaLuO₃ and a bismuth borate.", "electronic_dielectric_constant": 2.27, "static_dielectric_constant": 4.57, "mean_born_charges_e": {"Ga": 2.65, "O": -1.64, "Si": 3.23}}, "run_times": ["r²SCAN+rVV10 relaxation, perturbation theory with a field and Allen–Feldman sums in our DFT code (98 atoms): 471 s on 16 vCPUs (AMD EPYC)."]}